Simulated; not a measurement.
{"formula": "ScOs2", "space_group": "P6_3/mmc", "property": "relaxed structure and ground state", "method": {"name": "vdW-DF-cx", "program": "VASP 6.6.1", "in_general": "The crystal is relaxed with density functional theory in VASP, a plane-wave PAW code, using vdW-DF-cx, a nonlocal van der Waals functional, with spin. DFT starts from a learned potential's guess (PET-MAD or PET-OMat) where that lies near the starting structure, and from the starting structure too where the guess goes far. A few collinear magnetic orders are tried wherever a moment survives, and the relaxation keeps the starting symmetry unless such an order lowers it. All this is at 0 K, for perfectly ordered crystals, without zero-point energy, spin–orbit coupling or a Hubbard U. VASP gives the energies, forces and stresses, and our own optimiser moves the atoms and the cell, with the stress corrected for the finite cutoff."}, "values": {"volume_Å3_per_atom": 16.35, "density_g_per_cm3": 14.4, "formation_energy_eV_per_atom": -0.362, "band_gap_eV": 0.0, "magnetic_order": "none"}, "structure": {"cell": {"a": 5.175, "c": 8.458}, "sites": [["Sc", "4f", "1/3", "2/3", 0.0671], ["Os", "2a", 0, 0, 0], ["Os", "6h", 0.8267, 0.6534, 0.25]], "relaxed_in": "vdW-DF-cx", "starting_structure": "a calculated one from the Materials Project", "before_relaxation": {"space_group": "P6_3/mmc", "cell": {"a": 5.177, "c": 8.597}, "sites": [["Sc", "4f", "1/3", "2/3", 0.067], ["Os", "2a", 0, 0, 0], ["Os", "6h", 0.8272, 0.6544, 0.25]]}}, "notes_on_the_results": {"notes": ["Relaxed ScOs₂: space group P6_3/mmc, 12 atoms in the primitive cell, 16.35 Å³ per atom, 14.40 g/cm³", "Neighbours: Sc has 12 Os (6 at 3.02 and 6 at 3.04 Å) and 4 Sc (1 at 3.09 and 3 at 3.20 Å). Os1 has 6 Os at 2.62 Å and 6 Sc at 3.04 Å [icosahedron]. Os2 has 6 Os (2 at 2.48, 2 at 2.62 and 2 at 2.69 Å) and 6 Sc (4 at 3.02 and 2 at 3.04 Å) [icosahedron].", "Formation energy: −0.362 eV per atom, from hcp Sc (space group P6_3/mmc) and hcp Os (space group P6_3/mmc).", "Magnetism: no moments. No lower state came from starting with parallel or opposed spins.", "Band gap (vdW-DF-cx): none, so it is a metal. The density of states at the Fermi level, averaged over about 0.1 eV, is 0.95 per eV per atom."]}, "run_times": {"this_calculation": ["VASP, vdW-DF-cx single point, 10 runs (12 atoms): from 80 s (48 k-points, spin-polarised, light settings) to 2.9 min (144 k-points, spin-polarised, light settings) on 16 vCPUs, summing to 20 min.", "The learned potential PET-OMat, finite-difference Hessian to precondition DFT's relaxation, 2 runs (12 atoms): 8 to 12 s each on 4 vCPUs (AMD EPYC).", "VASP, vdW-DF-cx relaxation, 2 runs (12 atoms): 3.9 min (144 k-points, 3 steps) and 6.3 min (320 k-points, 4 steps) on 16 vCPUs (Intel Xeon).", "VASP, vdW-DF-cx single point with band energies (12 atoms, 320 k-points, bands at 74 k-points): 4.5 min on 16 vCPUs (Intel Xeon).", "Together these used 9.2 vCPU-hours."]}}